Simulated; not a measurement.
{"formula": "As2S3", "space_group": "P-1", "property": "Seebeck coefficient against doping and temperature", "of": {"carriers": "electrons"}, "method": {"name": "Boltzmann equation at a constant relaxation time, on HSE06's bands with spin–orbit coupling, as our own script fitted them to its levels and r²SCAN's", "program": "The DFT code and BoltzTraP2 26.3.1", "known_error": "In our only tests with gaps over 1 eV in r²SCAN, on three oxides and TiCoSb, whose gaps reach 2.2 eV, it fell short of all 14 measured coefficients, typically by a third. Our checks add no k-points between the lines that a note describes, so a value can occasionally be off by several times what they show, above all where many bands cross near an edge, as in a supercell."}, "notes": ["Each mass is that of one parabolic band with as many electrons and the same conductivity or Seebeck coefficient.", "The values without an axis are for grains of all orientations side by side. In so low a symmetry the axes are the conductivity's principal ones, which are found anew at each doping and temperature.", "While one sign of carrier conducts, the coefficient depends on how the relaxation time changes with energy, and not on its length. The second set of values has scattering in proportion to the density of states, which in doped crystals missed measurements by more, nearly always falling short, and sometimes had the wrong sign.", "The highest power factor is sought among the dopings of 10¹⁷ to 10²¹ per cm³ that give the coefficient the carriers' own sign, and leave the Fermi level within 0.5 eV of the gap.", "Doping only moves the Fermi level in the static crystal's bands, which is crude at 10²¹ per cm³. Phonon drag and polarons are left out, and whether the crystal can be so doped or so heated isn't calculated.", "The remaining notes are on the crystal's structure and ground state.", "A real form can lie above another if it is made at high pressure or temperature. DFT can also misrank two forms, as r²SCAN puts rutile above anatase, and hcp Co above bcc.", "The gap in r²SCAN+rVV10 is typically 20 to 30% too narrow, by our tests."], "structure": {"cell": {"a": 5.759, "b": 8.807, "c": 10.266, "alpha": 77.9, "beta": 76.19, "gamma": 89.85}, "sites": [["As", "2i", 0.0648, 0.1369, 0.3318], ["As", "2i", 0.1881, 0.8271, 0.1626], ["As", "2i", 0.3766, 0.6764, 0.8339], ["As", "2i", 0.3911, 0.3616, 0.6723], ["S", "2i", 0.0543, 0.2759, 0.6262], ["S", "2i", 0.0985, 0.0804, 0.1213], ["S", "2i", 0.2475, 0.4236, 0.881], ["S", "2i", 0.2427, 0.3802, 0.2523], ["S", "2i", 0.311, 0.7761, 0.6228], ["S", "2i", 0.4986, 0.1182, 0.7556]], "relaxed_in": "r²SCAN+rVV10", "starting_structure": "a measured one from the Crystallography Open Database"}, "values": {"net_doping_per_cm3": [1e+18, 1e+19, 1e+20, 1e+21], "seebeck_coefficient_microvolt_per_K": {"300 K": [-564, -368, -184, -43], "600 K": [-658, -460, -266, -92], "900 K": [-712, -514, -317, -135]}, "seebeck_coefficient_with_scattering_by_density_of_states_microvolt_per_K": {"300 K": [-505, -308, -121, 3], "600 K": [-591, -393, -198, -31], "900 K": [-647, -448, -252, -72]}, "seebeck_coefficient_by_axis_microvolt_per_K": {"best conducting": {"300 K": [-556, -359, -174, -26], "600 K": [-642, -444, -249, -70], "900 K": [-692, -494, -297, -112]}, "second": {"300 K": [-565, -368, -185, -53], "600 K": [-665, -467, -273, -102], "900 K": [-721, -523, -326, -146]}, "third": {"300 K": [-608, -412, -230, -69], "600 K": [-704, -506, -309, -125], "900 K": [-752, -554, -357, -167]}}, "conductivity_over_relaxation_time_1e18_per_ohm_m_s": {"300 K": [0.032, 0.32, 3.1, 20], "600 K": [0.024, 0.24, 2.3, 16], "900 K": [0.017, 0.17, 1.7, 13]}, "conductivity_over_relaxation_time_by_axis_1e18_per_ohm_m_s": {"best conducting": {"300 K": [0.061, 0.61, 5.7, 31], "600 K": [0.041, 0.41, 3.8, 23], "900 K": [0.027, 0.27, 2.6, 18]}, "second": {"300 K": [0.025, 0.25, 2.3, 16], "600 K": [0.019, 0.19, 1.8, 13], "900 K": [0.014, 0.14, 1.4, 11]}, "third": {"300 K": [0.011, 0.11, 1.2, 13], "600 K": [0.012, 0.12, 1.2, 11], "900 K": [0.01, 0.1, 1.0, 9.2]}}, "fermi_level_above_the_conduction_band_bottom_eV": {"300 K": [-0.1, -0.04, 0.03, 0.15], "600 K": [-0.28, -0.16, -0.03, 0.13], "900 K": [-0.48, -0.3, -0.12, 0.09]}, "conductivity_mass_in_electron_masses": {"300 K": [0.88, 0.88, 0.92, 1.4], "600 K": [1.2, 1.2, 1.2, 1.8], "900 K": [1.6, 1.7, 1.7, 2.2]}, "seebeck_mass_in_electron_masses": {"300 K": [1.7, 1.7, 1.8, 1.4], "600 K": [1.8, 1.8, 1.8, 1.6], "900 K": [1.8, 1.8, 1.8, 1.8]}, "highest_power_factor_over_relaxation_time_1e10_W_per_m_K2_s": {"300 K": 11, "600 K": 20, "900 K": 25}, "doping_at_that_power_factor_per_cm3": {"300 K": 2e+20, "600 K": 3e+20, "900 K": 5e+20}, "seebeck_coefficient_at_that_power_factor_microvolt_per_K": {"300 K": -134, "600 K": -177, "900 K": -183}, "gap_of_these_bands_eV": 2.63}, "ground_state": {"method": "r²SCAN+rVV10", "program": "dft", "energy_above_hull_meV_per_atom": 6, "magnetic_order": "none"}, "notes_on_the_results": {"notes": ["The bands are r²SCAN's, corrected by a fit to HSE06's own levels at 37 k-points. Near the edges the fit misses a point that is left out of it by about 4 meV, on average.", "The bands have a gap of 2.63 eV, against a gap of 2.05 eV in r²SCAN with spin–orbit coupling.", "Within 0.3 eV of their bottom, the conduction bands have minima at the zone-boundary point k = (0.5, −0.5, 0) (one valley), at the zone-boundary point k = (0.5, 0.5, 0.5) (one valley, 0.08 eV higher), at a point near k = (0.36, 0.48, 0.19) (2 valleys, 0.21 eV higher), at a point near k = (0.29, 0.42, 0.58) (2 valleys, 0.24 eV higher) and further off at other points. Here k is in the reciprocal axes of the conventional cell. Valleys with a barrier of under 15 meV between them count as one. Where two bands cross, the interpolation can make the crossing look like a valley.", "The sums count the calculated bands' states within 1.2 eV of the band edges, with BoltzTraP2's limit on the Fermi function's argument (fd._FD_XMAX) set to 60. For the second set, our script finds the mean squared velocity at each energy in bins of 0.005 meV, on up to eight randomly shifted k-meshes.", "BoltzTraP2 interpolated the bands from 1,168 k-points that symmetry leaves distinct, and misses further points near the edges by about 1 meV. The crystal's lattice planes lie up to 9.7 Å apart, so each k-point near a band edge was put on a line of 12 across the zone, at right angles to those planes. As a check, the sums were repeated with lines of half as many, and with a Fourier series that is smoother from one line to the next, each time with other random shifts. That changes the given tables of Seebeck coefficients and conductivities by 5% or less, with a coefficient's size taken as at least 86 μV/K and at most 500.", "The remaining notes are on the crystal's structure and ground state.", "The crystal lies 6 meV per atom above another structure of this formula, a measured one (COD 9008211) in space group P2_1/c."]}, "run_times": {"this_property": ["r²SCAN single point (20 atoms, 24 k-points): 14 s on 4 vCPUs (AMD EPYC).", "r²SCAN single point (20 atoms, 84 k-points): 11 s on 16 vCPUs (AMD EPYC).", "r²SCAN single point with band energies, 3 runs (20 atoms, 24 k-points): from 8 s (bands at 30 k-points) to 17 s (bands at 85 k-points) on 16 vCPUs (AMD EPYC), summing to 34 s.", "r²SCAN+SOC single point with band energies, 20 runs (20 atoms, 24 k-points): from 19 s (bands at 7 k-points) to 9.2 min (bands at 72 k-points) on 16 vCPUs, summing to 36 min.", "Gaussian-process model of a hybrid's correction to the bands, 3 runs: 4 to 5 s each on 4 vCPUs (Intel Xeon), summing to 14 s.", "HSE06+SOC single point with band energies, 5 runs (20 atoms, 12 k-points, bands at 6 k-points, light settings): 95 s to 2.2 min each on 32 vCPUs (AMD EPYC), summing to 9.6 min.", "BoltzTraP2, band interpolation and Boltzmann transport, 3 runs (20 atoms, 17 bands): from 19 s to 24 s (both of those: 1,168 irreducible k-points) on 4 vCPUs (AMD EPYC), summing to 63 s.", "BoltzTraP2, band interpolation and search for valleys (20 atoms, 17 bands, 448 irreducible k-points): 6 s on 4 vCPUs (AMD EPYC).", "Together these used 15 vCPU-hours."]}}